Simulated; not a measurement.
{"formula": "TbAlTeO6", "space_group": "P312", "property": "refractive index and optical absorption", "method": {"name": "r²SCAN by independent particles, moved to HSE06's gap, without excitons, local fields, phonons or spin–orbit coupling", "program": "our DFT code", "known_error": "We have no test with 4f electrons held in the core, and in our tests on 54 other crystals with direct gaps over 1.2 eV, it missed the refractive index measured below the gap by 3% on average."}, "notes": ["If p, d or f levels of Te form a band edge, spin–orbit coupling mixes them, which can shrink the spread between polarisations. The 4f electrons of Tb are held in the core, so every transition from or to them is missing, and the real crystal can absorb light below these onsets.", "The remaining notes are on the crystal's structure and ground state.", "Tb is calculated as trivalent, with its 4f electrons held in the core, so their moment and levels are left out. Its PAW file is pslibrary's, regenerated with an added f projector that was set by agreement with VASP.", "Tb's filled 4f level can really lie above the anions' bands, and narrow the gap greatly.", "The gap in r²SCAN is usually too narrow, unless a real 4f level lies inside it.", "The ground state's values with spin–orbit coupling are our DFT code's without it, plus the changes that VASP finds in r²SCAN, since our DFT code can't add it with our PAW files that hold 4f electrons in the core."], "values": {"refractive_index_at_long_wavelengths": 1.83, "electronic_permittivity": 3.35, "refractive_index_at_589_nm": 1.85, "refractive_index_at_589_nm_by_polarisation": {"across c": 1.86, "along c": 1.83}, "birefringence_at_long_wavelengths": 0.03, "birefringence_at_589_nm": 0.032, "abbe_number": 53, "onset_of_direct_absorption_at_1_per_μm_eV": 5.77, "onset_above_band_gap_eV": 0.3, "onset_of_direct_absorption_at_10_per_μm_eV": 6.1, "direct_absorption_at_589_nm_per_μm": 0, "efficiency_of_an_ideal_solar_cell_0.5_μm_thick_by_direct_absorption_percent": 0.0}, "structure": {"cell": {"a": 5.021, "c": 4.924}, "sites": [["Tb", "1a", 0, 0, 0], ["Al", "1d", "1/3", "2/3", 0.5], ["Te", "1f", "2/3", "1/3", 0.5], ["O", "6l", 0.0018, 0.3675, 0.7149]], "relaxed_in": "r²SCAN", "starting_structure": "a calculated one from the Alexandria database"}, "ground_state": {"method": "r²SCAN", "program": "our DFT code", "energy_above_hull_meV_per_atom": 0, "magnetic_order_without_4f_moments": "none"}, "notes_on_the_results": {"notes": ["Every transition is moved up by 1.14 eV, which makes the least direct gap 5.76 eV, as in HSE06. The band gap in HSE06 is 5.47 eV, and without phonons nothing is absorbed between the two.", "The transition across r²SCAN's least direct gap, at Γ, is allowed: its Kane energy 2|p|²/m is 1.53 eV, as a mean over polarisations (0.00 across c and 4.6 along c). Another strong transition lies only 0.13 eV higher, and isn't counted.", "Some polarisation reaches 1 per μm at 5.76 eV, and at 5.87 eV all of them do, a spread of 0.10 eV. By axis, it is first reached at 5.87 eV across c and 5.76 eV along c.", "Up to 13 eV, the mean ε₂, smoothed by 0.1 eV, has peaks of 2.2 at 7.1 eV, 3.2 at 9.0 eV and 5.8 at 11.6 eV.", "The onsets share the error of HSE06's gap. In our tests on crystals other than halides to which it gave 4 to 6 eV, HSE06 missed 14 measured band gaps by 0.4 eV on average, nearly always too narrow, and 28 edges of absorption by as much, either way."]}, "run_times": {"this_property": ["Our DFT code, HSE06 single point with band energies (9 atoms, 4×4×4 k-mesh, bands at 4 k-points): 29 s on 16 vCPUs (Intel Xeon).", "Our DFT code, r²SCAN single point with independent-particle optics (9 atoms, 6×6×6 k-mesh, 64 bands, k·p interpolation between the k-points): 50 s on 4 vCPUs (Intel Xeon).", "Our DFT code, r²SCAN single point with independent-particle optics (9 atoms, 6×6×6 k-mesh, 1 k-point for the optics, 22 empty bands): 20 s on 4 vCPUs (Intel Xeon).", "Together these used 12 vCPU-minutes."]}}